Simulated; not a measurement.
{"formula": "Rb2U2S5", "space_group": "Cmce", "property": "effective masses", "method": {"name": "r²SCAN+rVV10 without spin–orbit coupling or phonons, as the bare bands' conductivity masses, averaged over each edge's carriers at 300 K", "program": "The DFT code and BoltzTraP2 26.3.1"}, "notes": ["A carrier's mass is the harmonic mean over directions.", "The distance to the next band is the least at one k-point, among the states within 0.1 eV of the edge.", "The moments are held in their order, which a real crystal may have lost at 300 K. Another order, even of nearly the same energy, can halve or double a heavy mass.", "Values are capped at 50 mₑ. A heavier mass is only rough, and the interpolation's noise can make it far too light.", "In reality an actinide's 5f bands are much changed by spin–orbit coupling and by correlation, which are left out, so the figures for any edge that is made of them are only a rough guide.", "The remaining notes are on the crystal's structure and ground state.", "A partly filled 5f shell has several states in r²SCAN, and a calculation can end in one that is up to 0.1 eV per atom above the lowest, with another gap and another ranking of the magnetic orders.", "The ground state's moments on uranium are the spins alone, without the orbital moments that spin–orbit coupling brings. The real moments on uranium, and their order, may be quite different, or they may vanish.", "r²SCAN puts the filled 5f levels of uranium too high and the empty ones too low, so the real gap may be much wider than r²SCAN's.", "With spin–orbit coupling a gap in r²SCAN+rVV10 is usually too narrow, so it needn't be nearer the real one than the gap without.", "r²SCAN+rVV10 can choose the wrong magnetic order, or give one to a crystal that really has none."], "caution": "Some of these results are doubtful; see the notes after them.", "structure": {"cell": {"a": 15.843, "b": 7.669, "c": 7.678}, "sites": [["Rb", "8d", 0.2076, 0, 0], ["U", "8f", 0, 0.1637, 0.3366], ["S", "4a", 0, 0, 0], ["S", "16g", 0.1079, 0.1441, 0.644]], "relaxed_in": "r²SCAN+rVV10", "starting_structure": "a calculated one from the Alexandria database"}, "values": {"electron_mass_mₑ": 10, "electron_masses_by_direction_mₑ": {"along b": 7.1, "along c": 7.1, "along a": "over 50"}, "electron_density_of_states_mass_mₑ": 6.5, "effective_density_of_conduction_states_at_300_K_per_cm3": 4.2e+20, "distance_to_the_next_conduction_band_of_its_spin_eV": 0.02, "hole_mass_mₑ": 11, "hole_masses_by_direction_mₑ": {"along c": 7.2, "along b": 7.2, "along a": "over 50"}, "hole_density_of_states_mass_mₑ": 7.4, "effective_density_of_valence_states_at_300_K_per_cm3": 5.1e+20, "distance_to_the_next_valence_band_of_its_spin_eV": 0.06}, "ground_state": {"method": "r²SCAN+rVV10", "program": "dft", "energy_above_hull_meV_per_atom": 0, "magnetic_order": "antiferromagnetic"}, "notes_on_the_results": {"notes": ["Electrons: 7.10 mₑ along b, 7.14 along c and 130 along a, with a harmonic mean of 10.4. Their density-of-states mass, with all bands and valleys, is 6.55 mₑ. At the edge's own wavevector, the next band of its spin lies 0.15 eV higher. Among the states within 0.1 eV of the edge, that vertical distance falls to about 0.02 eV.", "Holes: 7.20 mₑ along c, 7.23 along b and 1600 along a, with a harmonic mean of 10.8. Their density-of-states mass, with all bands and valleys, is 7.41 mₑ. At the edge's own wavevector, the next band of its spin lies 0.16 eV lower. Among the states within 0.1 eV of the edge, that vertical distance falls to about 0.06 eV.", "The gap of these bands, 0.71 eV, is well under HSE06's, 2.02, so their edges may be other states than the real ones, or have other shapes.", "The magnetic cell is twice as large as the crystal's primitive cell. That folds the bands, so the next band can be the same one, brought from another wavevector.", "The remaining notes are on the crystal's structure and ground state.", "Against the structure on which the magnetic orders were first compared, the lowest one's relaxation strains the crystal by up to 1.2% and shifts atoms by up to 0.09 Å.", "The ground state's band edges weren't searched for again with spin–orbit coupling, so its gap with that may be too wide."], "on_the_method": {"known_error": "We have no test on magnets or on bands as narrow as its electrons' and holes', whose masses depend strongly on the functional, and whose real carriers often hop as small polarons."}}, "run_times": {"this_property": ["r²SCAN+rVV10 single point with band energies, 6 runs (36 atoms, 128 k-points, spin-polarised): from 1.9 min (bands at 38 k-points) to 7.0 min (bands at 160 k-points) on 16 vCPUs, summing to 24 min.", "BoltzTraP2, band interpolation and Boltzmann transport (36 atoms, 40 bands, 151 irreducible k-points): 5 s on 4 vCPUs (Intel Xeon).", "Together these used 6.3 vCPU-hours."]}}